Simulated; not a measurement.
{"formula": "Pd2RhSn", "space_group": "I-4m2", "property": "Bader charges", "method": {"name": "r²SCAN, with Bader's analysis of the density", "program": "our DFT code", "known_error": "In our tests on over 100 crystals, our DFT code's and VASP's mean charges of an element differed by 0.01 e in the median, and by about 0.3 e at most, in perchlorates, where our DFT code's match a calculation with all the electrons."}, "notes": ["Sites are numbered by element in the order of the structure's list, and are given only where an element's atoms differ by 0.05 e or more.", "A Bader charge is not an oxidation state: in a salt it's usually smaller, and in an alloy it also counts how the atoms share the space.", "Our own script averages the atoms' charges, and gives any maximum of the density on a bond between two like atoms of a non-metal or metalloid to those atoms.", "Electrons between the atoms, as in an electride, count as an atom's unless the density has a maximum there.", "The values leave out spin–orbit coupling."], "structure": {"cell": {"a": 4.492, "c": 6.244}, "sites": [["Pd", "2a", 0, 0, 0], ["Pd", "2c", 0, 0.5, 0.25], ["Rh", "2b", 0, 0, 0.5], ["Sn", "2d", 0, 0.5, 0.75]], "relaxed_in": "r²SCAN", "starting_structure": "a calculated one from the Alexandria database"}, "values": {"mean_charges_e": {"Pd": -0.24, "Rh": -0.34, "Sn": 0.82}, "charges_of_unlike_sites_e": {"Pd1": -0.29, "Pd2": -0.18}, "mean_basin_volumes_Å3": {"Pd": 15.7, "Rh": 16.4, "Sn": 15.3}}, "ground_state": {"method": "r²SCAN", "program": "our DFT code", "energy_above_hull_meV_per_atom": 56, "magnetic_order": "none"}, "run_times": {"this_property": ["Our DFT code, r²SCAN single point with Bader charges (4 atoms, 15×15×15 k-mesh): 71 s on 4 vCPUs (Intel Xeon)."]}}